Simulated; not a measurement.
{"formula": "La3NbO7", "space_group": "Pnma", "property": "lattice thermal conductivity", "of": {"temperature_K": 300}, "method": {"name": "the phonons' Boltzmann equation with three-phonon, four-phonon and isotope scattering, and wave-like tunnelling between branches, on forces from r²SCAN", "program": "The DFT code, phono3py 4.13 and FourPhonon 1.3, with our own scripts for the force constants", "known_error": "In our test of r²SCAN near 300 K on 7 crystals with such strongly damped phonons, it was typically a factor of 1.4 from the measured value, and mostly too low."}, "notes": ["The conductivity is a mean over directions, for the perfect lattice as it is at 0 K, whether or not that survives to this temperature.", "The force constants were fitted to the forces in 36 randomly displaced supercells, with Born charges found by perturbation theory with r²SCAN.", "The strongest bonds set the cubic forces' share, which says little of a loosely held atom.", "The carriers' medians are weighted by the heat that each mode carries, and that of the free path needn't be the product of the other two. These medians follow whichever modes still carry the heat, so more scattering can raise them.", "Branches are counted from the lowest at each wavevector.", "The phonons' mesh has 125 wavevectors, and a listed mode's share of the heat is that of all its equivalent wavevectors together. The modes nearest Γ also stand for the longer waves that the mesh misses, so their shares, and those of the lowest frequencies, depend on the mesh. The four-phonon rates are sampled at random, so the lifetime and share of a mode that is scattered mostly that way can be far off.", "Tunnelling between branches is in the conductivity, and is left out of the shares of the heat and of the medians.", "The grains' walls are taken to scatter every phonon. The values by axis within one grain have the bulk crystal's tunnelling.", "An element's sites are numbered in the order in which the structure lists them.", "Wavevectors q are in the reciprocal axes of the conventional cell.", "The remaining notes are on the crystal's structure and ground state.", "In a wide-gap oxide of Ti, V, Nb, Ta, Mo or W, the gap in r²SCAN is typically 0 to 15% below the measured edge of absorption, by our tests."], "caution": "Some of these results are doubtful; see the notes after them.", "values": {"conductivity_W_per_m_K": 1.8, "conductivity_by_axis_W_per_m_K": {"a": 2.3, "b": 1.7, "c": 1.4}, "isotopically_pure_conductivity_W_per_m_K": 1.8, "conductivity_in_100_nm_grains_W_per_m_K": 1.6, "conductivity_by_axis_within_one_100_nm_grain_W_per_m_K": {"a": 2.0, "b": 1.5, "c": 1.4}, "frequency_below_which_heat_is_carried_in_100_nm_grains_cm-1": {"50%": 71, "90%": 318}, "percent_of_heat_by_the_lowest_three_branches_in_100_nm_grains": 28, "lattice_thermal_diffusivity_mm2_per_s": 0.81, "isochoric_heat_capacity_MJ_per_m3_K": 2.26, "heat_carriers": {"median_free_path_nm": 4.8, "median_speed_km_per_s": 2.5, "median_lifetime_ps": 2.3, "percent_of_heat_capacity_that_carries_half_the_heat": 1.1}, "frequency_below_which_heat_is_carried_cm-1": {"50%": 59, "90%": 283}, "percent_of_heat_by_frequency_cm-1": {"0 to 50": 47, "50 to 100": 20, "100 to 150": 10, "150 to 200": 9, "200 to 250": 3, "250 to 300": 2, "300 to 350": 2, "350 to 400": 2, "400 to 450": 1, "over 450": 5}, "percent_of_heat_by_branch": {"1": 11, "2": 19, "3": 5, "4": 17, "5": 1, "6": 1, "7 to 132": 45}, "modes_that_carry_the_most_heat": [{"branch": 4, "at": "q = (0, 1/5, 0)", "equivalent_wavevectors": 2, "frequency_cm-1": 37, "speed_km_per_s": 6.1, "lifetime_ps": 14, "percent_of_heat": 5.5}, {"branch": 2, "at": "q = (1/5, 1/5, 0)", "equivalent_wavevectors": 4, "frequency_cm-1": 32, "speed_km_per_s": 2.9, "lifetime_ps": 22, "percent_of_heat": 5.2}, {"branch": 4, "at": "q = (1/5, 0, 0)", "equivalent_wavevectors": 2, "frequency_cm-1": 49, "speed_km_per_s": 4.9, "lifetime_ps": 10, "percent_of_heat": 4.3}, {"branch": 2, "at": "q = (0, 1/5, 0)", "equivalent_wavevectors": 2, "frequency_cm-1": 22, "speed_km_per_s": 3.6, "lifetime_ps": 28, "percent_of_heat": 3.9}, {"branch": 2, "at": "q = (1/5, 0, 0)", "equivalent_wavevectors": 2, "frequency_cm-1": 32, "speed_km_per_s": 3.6, "lifetime_ps": 16, "percent_of_heat": 3.8}, {"branch": 1, "at": "q = (1/5, 0, 0)", "equivalent_wavevectors": 2, "frequency_cm-1": 26, "speed_km_per_s": 2.8, "lifetime_ps": 25, "percent_of_heat": 3.6}, {"branch": 2, "at": "q = (0, 0, 1/5)", "equivalent_wavevectors": 2, "frequency_cm-1": 26, "speed_km_per_s": 2.9, "lifetime_ps": 23, "percent_of_heat": 3.4}, {"branch": 1, "at": "q = (0, 1/5, 0)", "equivalent_wavevectors": 2, "frequency_cm-1": 18, "speed_km_per_s": 2.9, "lifetime_ps": 28, "percent_of_heat": 2.6}], "heat_capacity_weighted_anharmonic_linewidth_percent_of_frequency": 5.5, "cubic_forces_at_classical_thermal_displacements_percent_of_harmonic": 15, "four_phonon_percent_of_heat_carrying_phonons_scattering": 18, "tunnelling_percent_of_conductivity": 37}, "structure": {"cell": {"a": 7.763, "b": 11.172, "c": 7.681}, "sites": [["La", "4c", 0.0077, 0.25, 0.2191], ["La", "8d", 0.2491, 0.524, 0.0488], ["Nb", "4c", 0.506, 0.25, 0.752], ["O", "4c", 0.246, 0.25, 0.6804], ["O", "8d", 0.0332, 0.1291, 0.9472], ["O", "8d", 0.0399, 0.6189, 0.4108], ["O", "8d", 0.2534, 0.1187, 0.2745]], "relaxed_in": "r²SCAN", "starting_structure": "a measured one from the Crystallography Open Database"}, "ground_state": {"method": "r²SCAN", "program": "dft", "energy_above_hull_meV_per_atom": 0, "magnetic_order": "none"}, "notes_on_the_results": {"notes": ["The conductivity would be 19% higher without four-phonon scattering, and unchanged in the relaxation-time approximation.", "Our own correction for the longest sound waves, which phono3py's mesh samples poorly, gives 9% of the conductivity.", "Tunnelling isn't calculated again for the mean values without four-phonon scattering, with one isotope of each element and in grains, but is held at 0.67 W/(m K).", "By the fitted force constants, the lowest optical mode at Γ is 28 cm⁻¹, with 63% of its kinetic energy on O (46% on O3) and 36% on La (25% on La2 and 12% on La1); and the lowest mode of the waves that double the cell, at q = (0, 1/2, 1/2), is 33 cm⁻¹, with 66% of its kinetic energy on La (51% on La1 and 15% on La2) and 24% on O (16% on O3). Under 40 cm⁻¹ the fit can be off by tens of cm⁻¹, and can hide a weak instability.", "At 300 K its phonons are strongly damped. Heat then also shifts their frequencies, which is left out, and can change the value by a third or more.", "A separate calculation of its harmonic spectrum, by frozen waves, found no imaginary mode at its own wavevectors."]}, "run_times": {"this_property": ["Drawing of randomly displaced supercells: 3 s on 4 vCPUs (Intel Xeon).", "r²SCAN single point, 40 runs: from 16 s (176 atoms, 1 k-point) to 1.7 min (220 atoms, 4 k-points) on 16 vCPUs, summing to 28 min.", "r²SCAN DFPT permittivity and Born charges with their ground state (44 atoms, 18 k-points, further k-points of its own for the field's response): 80 s on 16 vCPUs (AMD EPYC).", "phono3py and FourPhonon, phonon Boltzmann transport with three-phonon scattering and randomly sampled four-phonon processes, after a fit of force constants to given forces (44 atoms, 125 three-phonon q-points): 11 min on 16 vCPUs (Intel Xeon).", "Together these used 11 vCPU-hours."]}}